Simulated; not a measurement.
{"formula": "CaMg11Zn", "space_group": "C2/m", "property": "Bader charges", "method": {"name": "r²SCAN, with Bader's analysis of the density", "program": "our DFT code", "known_error": "In our tests on over 100 crystals, our DFT code's and VASP's mean charges of an element differed by 0.01 e in the median, and by about 0.3 e at most, in perchlorates, where our DFT code's match a calculation with all the electrons."}, "notes": ["A Bader charge is not an oxidation state: in a salt it's usually smaller, and in an alloy it also counts how the atoms share the space.", "Our own script averages the atoms' charges, and gives any maximum of the density on a bond between two like atoms of a non-metal or metalloid to those atoms.", "Electrons between the atoms, as in an electride, count as an atom's unless the density has a maximum there."], "caution": "Some of these results are doubtful; see the notes after them.", "values": {"mean_charges_e": {"Ca": 1.32, "Mg": null, "Zn": -4.42}, "mean_basin_volumes_Å3": {"Ca": 17.6, "Mg": 16.8, "Zn": 61.3}, "electrons_outside_the_atoms_per_formula_unit": null}, "structure": {"cell": {"a": 5.775, "b": 14.512, "c": 7.695, "beta": 110.42}, "sites": [["Ca", "2a", 0, 0, 0], ["Mg", "2c", 0, 0, 0.5], ["Mg", "4e", 0.25, 0.25, 0], ["Mg", "8j", 0.0999, 0.3949, 0.2204], ["Mg", "8j", 0.1762, 0.1736, 0.3568], ["Zn", "2d", 0, 0.5, 0.5]], "relaxed_in": "r²SCAN", "starting_structure": "a calculated one from the Alexandria database"}, "ground_state": {"method": "r²SCAN", "program": "our DFT code", "energy_above_hull_meV_per_atom": 16, "magnetic_order": "none"}, "notes_on_the_results": {"notes": ["The density has maxima away from the nuclei, whose 3.88 electrons per formula unit belong to no atom.", "Some are so faint that a small change of the density could remove them. Mg has +0.63 e with them and about +0.28 without, so its charge is not settled.", "The basins leave out 13% of the cell, where the density is under 0.001 electrons per bohr³ or belongs to no atom."]}, "run_times": {"this_property": ["Our DFT code, r²SCAN single point with Bader charges (13 atoms, 375 k-points): 32 s on 16 vCPUs (AMD EPYC)."]}}